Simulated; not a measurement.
{"formula": "PrPt4B", "space_group": "P6/mmm", "property": "Bader charges", "method": {"name": "r²SCAN, with Bader's analysis of the density", "program": "our DFT code", "known_error": "In our tests on ten compounds of lanthanides with 4f in the core, our DFT code's charge on the lanthanide was 0.03 to 0.08 e higher than VASP's, and no other element's differed by more."}, "notes": ["A Bader charge is not an oxidation state: in a salt it's usually smaller, and in an alloy it also counts how the atoms share the space.", "Our own script averages the atoms' charges, and gives any maximum of the density on a bond between two like atoms of a non-metal or metalloid to those atoms.", "Electrons between the atoms, as in an electride, count as an atom's unless the density has a maximum there.", "The values leave out spin–orbit coupling.", "The remaining notes are on the crystal's structure and ground state.", "Pr is calculated as trivalent, with its 4f electrons held in the core, so their moment and levels are left out. Its PAW file is pslibrary's, regenerated with an added f projector that was set by agreement with VASP.", "The ground state's values with spin–orbit coupling are our DFT code's without it, plus the changes that VASP finds in r²SCAN, since our DFT code can't add it with our PAW files that hold 4f electrons in the core."], "values": {"mean_charges_e": {"Pr": 1.78, "Pt": -0.52, "B": 0.31}, "mean_basin_volumes_Å3": {"Pr": 18.7, "Pt": 18.6, "B": 6.3}}, "structure": {"cell": {"a": 5.48, "c": 7.656}, "sites": [["Pr", "1a", 0, 0, 0], ["Pr", "1b", 0, 0, 0.5], ["Pt", "2c", "1/3", "2/3", 0], ["Pt", "6i", 0.5, 0, 0.3002], ["B", "2d", "1/3", "2/3", 0.5]], "relaxed_in": "r²SCAN", "starting_structure": "a calculated one from the Materials Project"}, "ground_state": {"method": "r²SCAN", "program": "our DFT code", "energy_above_hull_meV_per_atom": 3, "magnetic_order_without_4f_moments": "none"}, "run_times": {"this_property": ["Our DFT code, r²SCAN single point with Bader charges (12 atoms, 567 k-points): 49 s on 4 vCPUs (AMD EPYC)."]}}